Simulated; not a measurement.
{"property": "how strain changes a hop's barrier", "host": "bixbyite Y2O3", "formula": "Y2O3", "defect": "N on a site of O paired with a vacancy of O", "symbol": "N_O–v_O", "method": "Plane-wave PAW DFT, in a supercell of 160 sites with one k-point away from Γ, Gaussian smearing of 0.01 eV and no symmetry, at 0 K and without vibrations, dispersion or spin–orbit coupling. The starts are the lowest form and the highest saddle of the lowest path for long-range travel that a search with elastic bands had found in r²SCAN, without strain and with an older build. That path keeps the vacancy within 4.7 Å of the guest. r²SCAN relaxed the atoms to 0.005 eV/Å without strain, and to 0.01 at each strain of the series. The saddle, to twice those forces, came from a minimum-mode search that tested its curvature and order once but not its ends, and was mostly followed by relaxations across that mode and our own Newton steps along it. HSE06 and PBEsol each moved the atoms again, without strain. Each method has its own lattice and elastic constants, and its cutoff's middle is 570 eV in r²SCAN, 510 eV in HSE06 and 510 eV in PBEsol. Each relaxed cell was searched for lower electronic states. A strained one starts from the unstrained structure and magnetic order, so another form may come lower under strain. Dipoles come from the stress less the perfect supercell's, averaged over the defect's own symmetry. Charged formation energies have Kumagai and Oba's correction, with r²SCAN's static permittivity and its slope in the strain. Their dipoles take the band edge's own slope, in place of the program's estimated offset. A barrier is a plain difference of energies.", "known_error": "This kind missed its check against measurements. The main methods missed five measured migration volumes, all small, by 93% of their mean size on average. Only one was in a host with a gap, germanium, where r²SCAN has the right sign but over twice the size. No saddle's anisotropy was checked. A migration volume can depend on the supercell's size, mostly in oxides and Ge. In r²SCAN a larger supercell changed 13 of 77 migration volumes by over 10% and 0.5 Å³, with a median of 19% among those. Ten of them were among the 32 in oxides, and two among the five in Ge.", "definitions": "Strain and stress are positive in tension. The conventional cell's a lies along x and its b in the plane of x and y, and tensors are listed as xx, yy, zz, yz, xz and xy. The elastic dipole is minus the formation energy's slope in the strain, with the atoms' chemical potentials fixed. The relaxation volume is that energy's slope in the pressure, where 1 Å³ is 6.24 meV/GPa. It's the crystal's change of volume at a fixed number of sites. An atom's listed neighbours are only its nearest, and may leave out bonds that are over about a tenth longer. So these volumes and the series leave out the new site that a vacancy's atom may take elsewhere, which its formation volume and enthalpy would include. A charged defect's values depend on where its electrons go, and have the Fermi level tied to the valence band's top unless they name the conduction band. Where a strain splits either edge, dipoles and slopes take its mean. The barrier is the saddle's energy over the lowest form's, which needn't lie beside it, and leaves out the defect's formation. The migration dipole is the saddle's less the mean over the lowest form's orientations, and a positive migration volume means that pressure raises the barrier. Under biaxial strain the crystal is a film on the named plane with a free face, and under uniaxial stress a bar along the named direction with free sides, both by linear elasticity. Slopes are for the printed orientation under each equivalent plane or direction. The series takes at each sign the one that lowers the energy most, as if the defect could turn, and does so for the form and the saddle separately, so it gives the easiest copy of this hop, which needn't be enough for long-range travel. The barrier's slopes hold only while a strain splits the lowest form's orientations by less than kT.", "notes": ["Another saddle on the path lay within 0.15 eV of this one, and could become the highest under strain.", "Another form lay within 0.15 eV of the lowest, and could fall below it under strain.", "This charge needn't be the stable one at a given Fermi level."], "host_crystal": {"space_group": "Ia-3", "a_b_c_Å": {"r²SCAN": [10.609, 10.609, 10.609], "HSE06": [10.587, 10.587, 10.587], "PBEsol": [10.544, 10.544, 10.544]}, "volume_per_atom_Å3": {"r²SCAN": 14.93, "HSE06": 14.83, "PBEsol": 14.65}, "bulk_modulus_GPa": {"r²SCAN": 149, "HSE06": 149, "PBEsol": 149}, "elastic_constants_in_r²SCAN_GPa": {"C11": 223, "C12": 112, "C44": 75}, "band_gap_eV": {"r²SCAN": 4.67, "HSE06": 5.69, "PBEsol": 4.12}, "gap_under_pressure_meV_per_GPa": {"r²SCAN": 27.2, "HSE06": 28.9, "PBEsol": 25.6}}, "lowest_form": {"charge": 1, "net_spin_μB": 0, "structure_in_r²SCAN": {"point_group_within_0.1_Å": "1", "in_words": "One N has 3 Y at 2.17 to 2.29 Å and 1 Y at 2.48 Å, and lies 0.24 Å from a site of O, which in the perfect crystal has 4 neighbours at a mean 2.28 Å. A site of O, which in the perfect crystal has 4 neighbours at a mean 2.28 Å, is empty, with 4 Y at 2.47 to 2.54 Å from its middle.", "nearest_atoms_Å": ["N 0.01 -1.07 0.97", "Y -1.80 -0.19 0.17", "Y 1.36 -0.40 2.68", "Y 1.34 -2.68 0.05", "Y -1.25 -2.70 2.35", "Y 1.48 2.68 0.18", "Y 1.52 0.16 -2.74", "Y -1.37 2.70 -2.36"]}, "Bader_charges_and_volumes_in_r²SCAN": "N -1.92 e and 22.6 Å³; the perfect host's O -1.47 e and 16.2 Å³; the perfect host's Y +2.21 e and 12.9 Å³", "elastic_dipole_eV": {"r²SCAN": [5.8, 3.0, 3.0, 2.7, 1.4, -1.9], "HSE06": [5.8, 3.1, 3.1, 2.6, 1.2, -1.7], "PBEsol": [5.5, 2.9, 3.0, 2.5, 1.4, -2.0]}, "relaxation_volume_Å3": {"r²SCAN": 4.2, "HSE06": 4.3, "PBEsol": 4.1}, "relaxation_volume_with_the_Fermi_level_at_the_conduction_band_Å3": {"r²SCAN": 8.6, "HSE06": 9.0, "PBEsol": 8.2}}, "saddle": {"charge": 1, "net_spin_μB": 0, "structure_in_r²SCAN": {"point_group_within_0.1_Å": "1", "in_words": "One N has 4 Y at 2.17 to 2.34 Å, and lies on a site of O, which in the perfect crystal has 4 neighbours at a mean 2.28 Å. One O lies between the sites, with 2 Y at 2.07 to 2.09 Å. A site of O, which in the perfect crystal has 4 neighbours at a mean 2.28 Å, is empty, with 4 Y at 2.39 to 2.57 Å from its middle. A site of O, which in the perfect crystal has 4 neighbours at a mean 2.28 Å, is empty, with 4 Y at 2.31 to 2.56 Å from its middle. The host's other largest moves are Y by 0.34 Å.", "nearest_atoms_Å": ["N -1.02 -1.85 1.66", "O 0.22 0.56 -0.55", "Y 0.40 -0.60 -2.25", "Y 0.30 2.11 0.85", "Y -2.71 -0.86 0.74", "Y 0.30 -3.37 0.65", "Y 0.31 -1.06 3.29", "Y 2.55 -0.80 0.70", "Y -2.26 -3.37 2.94", "Y -2.25 1.99 -1.74", "Y 3.04 2.01 -2.49"]}, "Bader_charges_and_volumes_in_r²SCAN": "N -1.90 e and 19.7 Å³; O -1.46 e and 19.8 Å³", "elastic_dipole_eV": {"r²SCAN": [3.4, 10.7, 10.4, 2.5, 0.2, -0.9], "HSE06": [3.9, 10.9, 10.7, 2.2, -0.2, -0.8], "PBEsol": [3.3, 10.3, 10.1, 2.3, 0.2, -0.8]}, "relaxation_volume_Å3": {"r²SCAN": 8.8, "HSE06": 9.1, "PBEsol": 8.5}, "relaxation_volume_with_the_Fermi_level_at_the_conduction_band_Å3": {"r²SCAN": 13.2, "HSE06": 13.8, "PBEsol": 12.6}}, "hop": {"largest_moves_between_its_ends": "O by (-2.6, -0.4, 0.3) Å", "barrier_eV": {"r²SCAN": 1.47, "HSE06": 1.43, "PBEsol": 1.4}, "migration_dipole_eV": {"r²SCAN": [-0.5, 6.8, 6.5, 2.5, 0.2, -0.9], "HSE06": [-0.1, 6.9, 6.7, 2.2, -0.2, -0.8], "PBEsol": [-0.5, 6.6, 6.4, 2.3, 0.2, -0.8]}, "migration_volume_Å3": {"r²SCAN": 4.6, "HSE06": 4.8, "PBEsol": 4.5}, "slopes_of_the_barrier": {"meV_per_%_of_biaxial_strain": {"(0 0 1)": {"r²SCAN": 3, "HSE06": -2, "PBEsol": 5}, "(0 1 0)": {"r²SCAN": 8, "HSE06": 2, "PBEsol": 9}, "(1 0 0)": {"r²SCAN": -138, "HSE06": -137, "PBEsol": -135}}, "meV_per_%_of_strain_under_uniaxial_stress": {"[1 1 0]": {"r²SCAN": 12, "HSE06": 9, "PBEsol": 11}, "[1 -1 0]": {"r²SCAN": -10, "HSE06": -11, "PBEsol": -8}, "[1 0 -1]": {"r²SCAN": 5, "HSE06": -1, "PBEsol": 6}, "[1 0 1]": {"r²SCAN": 1, "HSE06": 3, "PBEsol": 2}, "[0 1 -1]": {"r²SCAN": -26, "HSE06": -29, "PBEsol": -27}, "[0 1 1]": {"r²SCAN": -85, "HSE06": -81, "PBEsol": -81}}}, "classical_rates_with_an_assumed_prefactor_of_1e13_per_s": {"at_400_°C": {"log10_of_hops_per_s": {"r²SCAN": 2.0, "HSE06": 2.3, "PBEsol": 2.5}, "factor_at_1_GPa_of_pressure": {"r²SCAN": 0.61, "HSE06": 0.6, "PBEsol": 0.62}, "range_of_the_methods_in_decades": 0.5}}}, "agreement_of_the_methods": "Each of the defect's volumes and slopes has 3 methods. Of the 11 that aren't close to zero, they agree on every sign, and their range is a median 8% of the largest size.", "series_in_r²SCAN": {"hydrostatic_pressure": {"volume_change_%": [-1.5, 0.0, 1.5], "pressure_GPa": [2.31, 0.0, -2.16], "lowest_form": {"mean_distance_from_N_to_its_3_nearest_Y_Å": [2.236, 2.245, 2.255], "mean_distance_from_an_empty_site_of_O_to_its_neighbours_Å": [2.477, 2.499, 2.519]}, "saddle": {"mean_distance_from_N_to_its_4_nearest_Y_Å": [2.242, 2.251, 2.261], "mean_distance_from_an_empty_site_of_O_to_its_neighbours_less_any_that_has_left_its_site_Å": [2.44, 2.458, 2.474]}, "barrier_eV": [1.527, 1.465, 1.4]}, "biaxial_strain_on_(0 0 1)_unless_another_is_named": {"strain_%": [-2.0, -1.0, 0.0, 1.0, 2.0], "stress_GPa": [-4.7, -2.29, 0.0, 2.16, 4.2], "volume_change_per_unit_strain": 0.99, "lowest_form": {"plane": ["(1 0 0)", "(1 0 0)", null, "(0 1 0)", "(0 1 0)"], "mean_distance_from_N_to_its_3_nearest_Y_Å": [2.247, 2.246, 2.245, 2.256, 2.266], "mean_distance_from_an_empty_site_of_O_to_its_neighbours_Å": [2.47, 2.485, 2.499, 2.514, 2.529]}, "saddle": {"plane": ["(0 1 0)", "(0 1 0)", null, "(1 0 0)", "(1 0 0)"], "mean_distance_from_N_to_its_4_nearest_Y_Å": [2.234, 2.242, 2.251, 2.254, 2.256], "mean_distance_from_an_empty_site_of_O_to_its_neighbours_less_any_that_has_left_its_site_Å": [2.431, 2.444, 2.458, 2.466, 2.475]}, "barrier_eV": [1.528, 1.496, 1.465, 1.347, 1.231]}, "uniaxial_stress_along_[1 1 0]_unless_another_is_named": {"strain_%": [-1.0, 0.0, 1.0], "stress_GPa": [-1.81, 0.0, 1.76], "volume_change_per_unit_strain": 0.4, "lowest_form": {"direction": ["[0 1 -1]", null, "[1 -1 0]"], "mean_distance_from_N_to_its_3_nearest_Y_Å": [2.248, 2.245, 2.253], "mean_distance_from_an_empty_site_of_O_to_its_neighbours_Å": [2.491, 2.499, 2.499]}, "saddle": {"direction": ["[1 1 0]", null, "[0 1 1]"], "mean_distance_from_N_to_its_4_nearest_Y_Å": [2.249, 2.251, 2.253], "mean_distance_from_an_empty_site_of_O_to_its_neighbours_less_any_that_has_left_its_site_Å": [2.45, 2.458, 2.457]}, "barrier_eV": [1.499, 1.465, 1.411]}}, "run_times": ["r²SCAN relaxation and search for lower states of the perfect supercell, in the DFT code (160 atoms): 117 s on 16 vCPUs (AMD EPYC).", "r²SCAN relaxation and search for lower states, in the DFT code (159 atoms): 191 s on 16 vCPUs (Intel Xeon).", "r²SCAN relaxations and searches for lower states under strain of the perfect supercell, in the DFT code, 7 runs (160 atoms): 215 to 466 s each on 16 vCPUs (AMD EPYC).", "r²SCAN relaxations and searches for lower states under strain, in the DFT code (159 atoms): 1,833 s on 16 vCPUs (AMD EPYC).", "r²SCAN saddle search and search for lower states, in the DFT code (159 atoms): 648 s on 16 vCPUs (Intel Xeon).", "r²SCAN saddle searches and searches for lower states under strain, in the DFT code (159 atoms): 1,831 s on 16 vCPUs (AMD EPYC).", "HSE06 relaxation and search for lower states of the perfect supercell, in the DFT code (160 atoms): 39 s on one H200.", "HSE06 relaxation and search for lower states, in the DFT code (159 atoms): 40 s on one H200.", "HSE06 saddle search and search for lower states, in the DFT code (159 atoms): 35 s on one H200.", "PBEsol relaxation and search for lower states of the perfect supercell, in the DFT code (160 atoms): 136 s on 8 vCPUs (AMD EPYC).", "PBEsol relaxation and search for lower states, in the DFT code (159 atoms): 234 s on 8 vCPUs (AMD EPYC).", "PBEsol saddle search and search for lower states, in the DFT code (159 atoms): 143 s on 8 vCPUs (AMD EPYC)."]}